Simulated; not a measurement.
{"property": "hyperfine couplings of a paramagnetic defect, as ESR and ENDOR would see them", "host": "hexagonal La₂O₃", "formula": "La2O3", "defect": "Al on a site of La next to a vacancy of O", "symbol": "Al_La–v_O", "charge": 1, "spin_S": "1/2", "lies_on": "site 1 of O's 2 kinds (6 La at a mean 2.73 Å in the crystal)", "method": "Every coupling is calculated by DFT, and not measured, in the plane-wave PAW program VASP 6.6.1 (a patched build), with the tensors as in Szász, Hornos, Marsman and Gali (Phys. Rev. B 88, 075202). Each is under its method's name: the screened hybrid HSE06; DD-PBE0, an unscreened hybrid with a share of 1/ε∞ = 0.225 of exact exchange (with ε∞ from r²SCAN in our DFT code); the meta-GGA r²SCAN; or the GGA PBEsol. With less exact exchange a trapped carrier tends to spread further. The cell has 120 sites, on r²SCAN's lattice from our DFT code, with the Γ point alone, a cutoff of 400 eV and the PAW files Al_GW, La_GW and O. The starting structure and the spin came from an earlier search over sites, shapes and spins, in r²SCAN and HSE06 in our DFT code. HSE06 relaxed it at that spin, aiming at forces under 0.05 eV/Å. Each method was then made self-consistent at that one structure and spin, from HSE06's orbitals. The contact term includes VASP's perturbative term for the core's polarisation at O, which VASP finds with a GGA's potential in every method. It leaves out the frozen core's polarisation at Al and La. No quadrupole coupling is given for La, as the field gradient there depends too much on the PAW file or on spin–orbit coupling. The calculation is scalar-relativistic, with no spin–orbit coupling, and so has no g shift and no orbital term. It has no vibrations either. Nuclear spins, moments and abundances are from EasySpin's table, after Stone (IAEA INDC(NDS)-0658 and 0650).", "lab_check": "For nuclei other than transition-metal guests' own, the method passed its check against 73 measured couplings of 45 centres: HSE06's median error in a coupling's size was 7%, with 65 within 30%. DD-PBE0's was 7%, r²SCAN's 10% and PBEsol's 19%. HSE06's median error in 16 measured quadrupole couplings' sizes was 8%, and 58 of 71 centres had the point group of their source's model. Signs weren't checked, and many of the measured values were read from abstracts or from others' tables. Another 8 measured centres have no finished calculation.", "known_error": "In tests in HSE06 on a few centres, the largest coupling of the atom with the most spin changed by up to 7% in a cell twice as large (5 centres, in SiC, AlN, Si₃N₄ and HfO₂), by up to 3% with a higher cutoff and finer grids (9 centres), and by under 1% when relaxed further (10). In the first two of those tests, weaker couplings changed by up to 11% and 6%. All of those were at the Γ point. For five more centres in smaller cells of InGaZnO₄, In₂O₃ and ZnO, three of them at a mean-value point, the higher cutoff and finer grids changed none by over 4%. In narrower gaps the spin reaches further, and the errors are larger: for Se⁺ in Si, in PBEsol, 512 sites on a mesh changed the nearest Si's coupling by about 20%, and a weaker one by over a factor of two. Each PAW file was tested on a few small radicals or free ions, against all-electron X2C in PySCF in the same functional, with the coupling's operator by our own code. Each isotope below has VASP's error in a for the worst test with s-like spin, and for the worst with pure p or d spin, whose a comes from polarisation alone, where there was such a test. Those errors are percentages of the all-electron HSE06 value, and a positive one lies on the side away from zero. With p or d spin, much of r²SCAN's and PBEsol's difference from HSE06 in a is this error in the core's treatment, so b and the atoms' spins compare the functionals more fairly. The field gradients weren't tested in that way. Quadrupole couplings of B, Zn, Ga, Ge and In may be somewhat off. Searching 61 defects again, with three times the random moves, found a lower state at 7 of their 183 stable charges (4%).", "definitions": "Couplings are for H = S·A·I, with the state's whole spin S, and include the sign of the isotope's magnetic moment. The isotropic part a is the contact term. The axial part b is half of the dipolar principal value of largest size, so an axial tensor has a + 2b along its axis and a − b across it. At g = 2, 28.0 MHz splits a line by 1 mT. Vzz is the electric field gradient's principal value of largest size, and η is |Vxx − Vyy|/|Vzz|. In the methods other than HSE06, b and Vzz are from the principal values whose axes lie nearest to HSE06's. An atom's spin is the net spin, in electrons, of all the space that is nearer to it than to any other atom, so a vacancy's is shared among its neighbours. The parts by angular momentum are those within its PAW sphere, which misses much of a diffuse orbital and can take in some of a neighbour's. Places are in Å from the defect's middle. They and the axes are in the Cartesian frame of the primitive cell below. A small v is a vacancy.", "notes": ["The quadrupole coupling of Al may be somewhat too small, through its PAW file."], "structure_in_HSE06": {"in_words": "One Al lies 0.84 Å from a 7-fold site of La, with 4 O at 1.80 to 1.81 Å. A 6-fold site of O is empty, 3.23 Å from the Al.", "atoms_as_element_x_y_z_spin": ["Al 0.00 -1.11 -1.17 0.01", "O 1.53 -0.20 -0.93 0.04", "O -1.53 -0.20 -0.93 0.04", "O 0.00 -2.89 -0.94 0.00", "O 0.00 -1.12 -2.99 0.00", "La -1.99 2.22 -0.39 0.15", "La 1.99 2.22 -0.39 0.15", "La 2.04 -0.11 2.68 0.10", "La -2.04 -0.11 2.68 0.10", "La 0.00 3.49 2.70 0.18", "O 0.00 -1.12 3.26 0.03", "O -1.91 2.21 3.29 0.05", "O 1.92 2.21 3.29 0.05", "O 0.00 3.37 -0.99 0.04", "La 2.00 0.01 -3.56 0.00", "La -2.00 0.01 -3.56 0.00", "La 0.00 -3.41 -3.56 0.00", "O -2.31 -2.42 1.30 0.00", "O 2.31 -2.42 1.30 0.00", "O 3.78 1.02 1.07 0.00", "O -3.78 1.02 1.07 0.00"]}, "spin_on_all_atoms_by_element": {"HSE06": {"Al": 0.01, "La": 0.7, "O": 0.29}, "DD-PBE0": {"Al": 0.01, "La": 0.7, "O": 0.29}, "r²SCAN": {"Al": 0.01, "La": 0.72, "O": 0.28}, "PBEsol": {"Al": 0.01, "La": 0.71, "O": 0.28}}, "isotopes": {"²⁷Al": {"I": "5/2", "γ/2π_MHz/T": 11.103, "Q_barn": 0.1466, "natural_abundance_percent": 100.0, "tests_on_radicals": {"with s-like spin": {"all_electron_a_in_HSE06_MHz": 640, "VASP's_error_percent": {"HSE06": -1, "r²SCAN": -5, "PBEsol": 0}}, "with pure p spin": {"all_electron_a_in_HSE06_MHz": -118, "VASP's_error_percent": {"HSE06": 4, "r²SCAN": 11, "PBEsol": -4}}, "VASP's_error_in_b_in_HSE06_percent": 0}}, "¹³⁹La": {"I": "7/2", "γ/2π_MHz/T": 6.061, "Q_barn": 0.2, "natural_abundance_percent": 99.91, "tests_on_radicals": {"with pure d spin": "none", "with s-like spin": {"all_electron_a_in_HSE06_MHz": 2920, "VASP's_error_percent": {"HSE06": -8, "r²SCAN": -11, "PBEsol": -17}}, "VASP's_error_in_b_in_HSE06_percent": -2}}, "¹⁷O": {"I": "5/2", "γ/2π_MHz/T": -5.774, "Q_barn": -0.0256, "natural_abundance_percent": 0.038, "tests_on_radicals": {"with s-like spin": {"all_electron_a_in_HSE06_MHz": -275, "VASP's_error_percent": {"HSE06": 3, "r²SCAN": 15, "PBEsol": 6}}, "with pure p spin": {"all_electron_a_in_HSE06_MHz": -58.8, "VASP's_error_percent": {"HSE06": 5, "r²SCAN": 69, "PBEsol": 19}}, "VASP's_error_in_b_in_HSE06_percent": 2}}}, "about_the_shells": "No symmetry was imposed on the runs. The approximate point group has those of the crystal's operations that keep the nearby atoms within 0.07 Å (0.2 Å in a flexible network, if its bonds match), and the main spins and their couplings within 15%, in HSE06 or on a mesh if one was run. Spins and tensors are averaged over it, since the supercell and its k-point often have less symmetry than the defect. Where they split like nuclei by more than that, the group found is too low. A shell is the nuclei of one element that lie about as far from the defect's middle and whose principal values match within about 5% of the largest, by symmetry or by chance. Its values are their mean, and its place, neighbours and axis are those of one of them. Only the defect's own atoms, those with the most spin and the most strongly coupled are given, and none that lies nearly as close to the defect's image in the next cell. The values are for one frozen structure, whose spin can be gathered on fewer atoms than ESR finds. A real centre that hops or tunnels between like distortions shows their average, and one on another of the host's sites may differ.", "approximate_point_group": "Cs", "shells": [{"nucleus": "²⁷Al", "count": 1, "role": "the defect's own", "place_Å": "0.00 -1.11 -1.17", "from_the_nearest_atom_with_the_most_spin_Å": 6.01, "neighbours": "4 O at 1.80 to 1.81 Å", "spin_on_each_atom": {"HSE06": 0.005, "DD-PBE0": 0.006, "r²SCAN": 0.005, "PBEsol": 0.008}, "isotropic_a_MHz": {"HSE06": -2.33, "DD-PBE0": -2.3, "r²SCAN": -1.59, "PBEsol": -0.64}, "axial_b_MHz": {"HSE06": 0.29, "DD-PBE0": 0.29, "r²SCAN": 0.29, "PBEsol": 0.35}, "principal_values_in_HSE06_MHz": [-2.66, -2.58, -1.74], "axis_of_b_in_HSE06": "0.00 0.70 0.71", "quadrupole_coupling_eQVzz/h_MHz": {"HSE06": 8.25, "DD-PBE0": 8.22, "r²SCAN": 7.88, "PBEsol": 7.94}, "η_in_HSE06": 0.07}, {"nucleus": "¹³⁹La", "count": 1, "role": "the one with the most spin in HSE06", "place_Å": "0.00 3.49 2.70", "neighbours": "6 O at 2.34 to 2.70 Å", "spin_on_each_atom": {"HSE06": 0.18, "DD-PBE0": 0.179, "r²SCAN": 0.181, "PBEsol": 0.173}, "spin_in_its_sphere_in_HSE06": {"s": 0.005, "p": 0.013, "d": 0.028, "f": 0.008}, "isotropic_a_MHz": {"HSE06": 233, "DD-PBE0": 232, "r²SCAN": 255, "PBEsol": 245}, "axial_b_MHz": {"HSE06": 30.2, "DD-PBE0": 30.3, "r²SCAN": 29.9, "PBEsol": 28.1}, "principal_values_in_HSE06_MHz": [293, 203, 202], "axis_of_b_in_HSE06": "0.00 0.77 0.64"}, {"nucleus": "¹³⁹La", "count": 2, "place_Å": "-1.99 2.22 -0.39", "from_the_nearest_atom_with_the_most_spin_Å": 3.89, "neighbours": "6 O at 2.34 to 2.77 Å", "spin_on_each_atom": {"HSE06": 0.151, "DD-PBE0": 0.15, "r²SCAN": 0.153, "PBEsol": 0.148}, "spin_in_its_sphere_in_HSE06": {"s": 0.004, "p": 0.01, "d": 0.023, "f": 0.006}, "isotropic_a_MHz": {"HSE06": 190, "DD-PBE0": 190, "r²SCAN": 207, "PBEsol": 209}, "axial_b_MHz": {"HSE06": 24.1, "DD-PBE0": 24.2, "r²SCAN": 23.6, "PBEsol": 21.9}, "principal_values_in_HSE06_MHz": [238, 166, 166], "axis_of_b_in_HSE06": "0.65 -0.36 0.67"}, {"nucleus": "¹³⁹La", "count": 2, "place_Å": "-2.04 -0.11 2.68", "from_the_nearest_atom_with_the_most_spin_Å": 4.15, "neighbours": "6 O at 2.32 to 2.70 Å", "spin_on_each_atom": {"HSE06": 0.103, "DD-PBE0": 0.104, "r²SCAN": 0.105, "PBEsol": 0.106}, "spin_in_its_sphere_in_HSE06": {"s": 0.002, "p": 0.007, "d": 0.013, "f": 0.005}, "isotropic_a_MHz": {"HSE06": 110, "DD-PBE0": 111, "r²SCAN": 126, "PBEsol": 132}, "axial_b_MHz": {"HSE06": 16.5, "DD-PBE0": 16.7, "r²SCAN": 16.8, "PBEsol": 15.8}, "principal_values_in_HSE06_MHz": [143, 94.5, 93.3], "axis_of_b_in_HSE06": "0.71 0.43 -0.56"}, {"nucleus": "¹³⁹La", "count": 1, "place_Å": "0.00 3.40 -3.44", "from_the_nearest_atom_with_the_most_spin_Å": 6.15, "neighbours": "7 O at 2.38 to 2.70 Å", "spin_on_each_atom": {"HSE06": 0.001, "DD-PBE0": 0.001, "r²SCAN": 0.001, "PBEsol": 0.002}, "isotropic_a_MHz": {"HSE06": 14.6, "DD-PBE0": 14.9, "r²SCAN": 14.4, "PBEsol": 18.7}, "axial_b_MHz": {"HSE06": 0.26, "DD-PBE0": 0.26, "r²SCAN": 0.25, "PBEsol": 0.25}, "principal_values_in_HSE06_MHz": [15.1, 14.4, 14.3], "axis_of_b_in_HSE06": "0.00 0.71 -0.71"}, {"nucleus": "¹³⁹La", "count": 2, "place_Å": "-1.96 2.23 5.73", "from_the_nearest_atom_with_the_most_spin_Å": 3.82, "neighbours": "7 O at 2.35 to 2.77 Å", "spin_on_each_atom": {"HSE06": 0.001, "DD-PBE0": 0.001, "r²SCAN": 0.001, "PBEsol": 0.002}, "isotropic_a_MHz": {"HSE06": 14.3, "DD-PBE0": 14.5, "r²SCAN": 13.9, "PBEsol": 18.5}, "axial_b_MHz": {"HSE06": 0.2, "DD-PBE0": 0.2, "r²SCAN": 0.19, "PBEsol": 0.17}, "principal_values_in_HSE06_MHz": [14.7, 14.2, 14.0], "axis_of_b_in_HSE06": "-0.68 0.14 0.72"}, {"nucleus": "¹³⁹La", "count": 2, "place_Å": "-2.00 0.01 -3.56", "from_the_nearest_atom_with_the_most_spin_Å": 7.43, "neighbours": "7 O at 2.32 to 2.73 Å", "spin_on_each_atom": {"HSE06": 0.001, "DD-PBE0": 0.001, "r²SCAN": 0.001, "PBEsol": 0.002}, "isotropic_a_MHz": {"HSE06": 10.9, "DD-PBE0": 11.2, "r²SCAN": 11.1, "PBEsol": 16.1}, "axial_b_MHz": {"HSE06": 0.17, "DD-PBE0": 0.18, "r²SCAN": 0.19, "PBEsol": 0.17}, "principal_values_in_HSE06_MHz": [11.3, 10.9, 10.6], "axis_of_b_in_HSE06": "0.42 0.39 0.82"}, {"nucleus": "¹⁷O", "count": 2, "place_Å": "1.53 -0.20 -0.93", "from_the_nearest_atom_with_the_most_spin_Å": 5.4, "neighbours": "1 Al at 1.80 Å and 3 La at 2.52 to 2.68 Å", "spin_on_each_atom": {"HSE06": 0.041, "DD-PBE0": 0.042, "r²SCAN": 0.039, "PBEsol": 0.039}, "spin_in_its_sphere_in_HSE06": {"s": 0.001, "p": 0.006}, "isotropic_a_MHz": {"HSE06": -7.33, "DD-PBE0": -7.41, "r²SCAN": -7.71, "PBEsol": -8.16}, "core's_part_of_a_in_HSE06_MHz": 0.98, "axial_b_MHz": {"HSE06": -1.44, "DD-PBE0": -1.43, "r²SCAN": -1.65, "PBEsol": -1.03}, "principal_values_in_HSE06_MHz": [-10.2, -5.97, -5.81], "axis_of_b_in_HSE06": "-0.55 0.06 0.83", "quadrupole_coupling_eQVzz/h_MHz": {"HSE06": -1.55, "DD-PBE0": -1.54, "r²SCAN": -1.46, "PBEsol": -1.38}, "η_in_HSE06": 0.46}], "agreement_between_methods": {"about": "Each is against HSE06. The overlap is 1 − Σ|s − s′|/Σ(|s| + |s′|) over all atoms, and is 1 where their spins are the same. The counts and the mean are over the shells above that have a principal value of 5 MHz or more in HSE06, and the mean is of the changes' sizes, in the principal value whose axis lies nearest to that of HSE06's largest. DD-PBE0 has nearly HSE06's share of exact exchange in this host, so their agreement is little test.", "DD-PBE0": {"overlap_of_the_atoms'_spins": 1.0, "shells_with_the_same_sign_of_a": "7 of 7", "same_strongest_shell": true, "mean_change_in_the_largest_principal_value_percent": 1}, "r²SCAN": {"overlap_of_the_atoms'_spins": 0.99, "shells_with_the_same_sign_of_a": "7 of 7", "same_strongest_shell": true, "mean_change_in_the_largest_principal_value_percent": 6}, "PBEsol": {"overlap_of_the_atoms'_spins": 0.97, "shells_with_the_same_sign_of_a": "7 of 7", "same_strongest_shell": true, "mean_change_in_the_largest_principal_value_percent": 18}}, "host_crystal": {"space_group": "P-3m1", "primitive_cell_Å": ["3.9352 0.0000 0.0000", "-1.9676 3.4080 0.0000", "0.0000 0.0000 6.1270"], "supercell_matrix": [[2, 4, 0], [2, -2, 0], [-1, -2, -2]], "nearest_image_Å": 13.6}, "run_times": ["a rough start in PBEsol or PBEsol+U, an HSE06 relaxation, and the couplings in HSE06 and then in the three other methods, in VASP (119 atoms): 8,550 s on 16 vCPUs (Intel Xeon)."]}